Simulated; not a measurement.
{"formula": "SrCa2Sb2", "space_group": "P-3m1", "property": "Mössbauer parameters", "of": {"nucleus": "121Sb"}, "method": {"name": "r²SCAN+rVV10", "program": "dft", "known_error": "In our tests its isomer shifts missed 16 measured ones by 0.5 mm/s on average, and its quadrupole couplings missed 83 measured ones of various elements, three of them Sb's, by 10% in the median."}, "notes": ["The parameters are for atoms at rest. Velocities are for the γ ray of 37.13 keV. The coupling is eQVzz, for the ground level's tabulated quadrupole moment Q of −543 mb (Stone, IAEA, INDC(NDS)-0833, 2021).", "The isomer shift is against InSb, from the density at the nucleus by a straight line that is fitted to the measured shifts of 16 sites. In our tests that line put InSb itself at +0.47 mm/s, and not at zero. How well it ranks similar crystals hasn't been tested.", "Spin–orbit coupling is left out, which can move the gradients at and beside Sb. In our tests it moved some heavy elements' by next to nothing, and Bi's in Bi₂Se₃ by over half.", "The remaining notes are on the crystal's structure and ground state.", "The gap in r²SCAN+rVV10 is typically 20 to 30% too narrow, by our tests."], "structure": {"cell": {"a": 5.117, "c": 7.925}, "sites": [["Sr", "1a", 0, 0, 0], ["Ca", "2d", "1/3", "2/3", 0.3538], ["Sb", "2d", "1/3", "2/3", 0.7624]], "relaxed_in": "r²SCAN+rVV10", "starting_structure": "a calculated one, made by putting other elements into a structure from the Materials Project or the Crystallography Open Database and relaxing it with the learned potential PET-OMat"}, "values": {"sites": {"Sb": {"isomer_shift_mm_per_s": 1.53, "quadrupole_coupling_mm_per_s": -0.98, "Vzz_1e21_V_per_m2": 2.25, "asymmetry": 0, "Vzz_axis": "along c (towards a neighbouring Ca)"}}}, "ground_state": {"method": "r²SCAN+rVV10", "program": "dft", "energy_above_hull_meV_per_atom": 0, "magnetic_order": "none"}, "notes_on_the_results": {"notes": ["By Löwdin's projections, Sb's valence shell holds 1.55 s and 4.29 p electrons, of which the p orbital along the axis of Vzz holds 1.42 electrons, and the two across it 1.44 each on average. These counts move charge from anions to cations, so they compare only between sites with like neighbours, and to about 0.03 electron. In our tests an imbalance of under 0.2 electron followed the gradient poorly. In a few test crystals an s electron was worth about −19 mm/s of shift, and a p electron +1."]}, "run_times": {"this_property": ["r²SCAN+rVV10 single point with electric field gradients (5 atoms, 288 k-points): 7 s on 4 vCPUs (AMD EPYC).", "r²SCAN+rVV10 single point (5 atoms, 288 k-points): 8 s on 4 vCPUs (AMD EPYC).", "Together these used 60 vCPU-seconds."]}}